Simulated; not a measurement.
{"property": "core-level binding energies and their shifts (XPS)", "surface": "bare Co(0001)", "species": "What this step leaves on the surface.", "step": "Dissociative adsorption, on bare Co(0001): ZnEt₂ dissociates at its bond to Et", "equation": "ZnEt₂ → ZnEt* + Et*", "notation": "A star marks what is bound to the surface. Et is ethyl.", "molecules": ["ZnEt₂, diethylzinc (DEZ)"], "structure_from": "r²SCAN+rVV10 in our DFT code relaxed it, after a search with a learned potential. In that functional the step's energy is -2.31 eV, where a negative one is downhill. That doesn't show that the step occurs, and the product may have lower forms.", "series": ["Core levels after a step on several surfaces: ZnEt₂ dissociates at its bond to Et, changing the surface", "Core levels after a step on bare Co(0001): ZnEt₂ loses one Et after another, the first as it arrives from the gas, changing the number of ligands already lost"], "slab": "The slab was cut from the bulk crystal, with 4 atomic layers. The lowest 2 are held at the bulk's places. Here its cell has 64 Co, Zn, 4 C and 10 H in all, on 0.84 nm², which makes 1.19 of the added species per nm².", "definition": "A binding energy is the energy that takes one electron out of that atom's core shell, with the other electrons relaxed and the nuclei held, as in the main line of an X-ray photoelectron spectrum (XPS). It counts from the Fermi level. For a shift from a gas, the clean face's work function is added. A shift is this line less the other, so that a positive one is a higher binding energy. Its initial-state part is the change in the depth of the shell's Kohn–Sham level without a hole, and its final-state part is the rest, which is negative where the hole is better screened. Satellites, multiplets and vibrations are left out.", "method": "Plane-wave PAW DFT in VASP 6.6.1, in r²SCAN, RPBE and PBEsol, all on that one structure, with a cutoff of 450 eV, real-space projectors, Gaussian smearing of 0.15 eV, a shifted 3×3 mesh, and the Coulomb kernel cut off across the vacuum. The PAW files are Co, Zn, C and H. Each energy is the difference of two self-consistent total energies, with and without the hole (ΔSCF). The hole is spherical and has no spin, and the rest of the core is frozen. The runs are spin-polarised, with a free moment. The electron goes to the Fermi level. Our own classical correction, for a charge and its mirror image with the calculated dipole, takes out the repulsion of the hole's periodic images. Charges are Bader's, from critic2, and count the hole's own. They're only a rough guide to a shift, since a hole makes its atom's basin swell, and the border between two atoms of one element moves easily. So a species' gain of Bader electrons overstates what the hole draws from the slab, most of all where its atom is bonded to the surface. A bond here is a distance within about 0.4 Å of the sum of two covalent radii.", "scale": "The calculation gives only differences, so each functional is made to match one measured line of each element, which no shift depends on: Zn 2p3/2 at 1021.8 eV from the Fermi level in zinc (as given by the X-Ray Data Booklet); C 1s at 290.84 eV in CH4 gas (as given by Wang and Chong, 2025); Co 2p3/2 at 778.06 eV from the Fermi level in CoTe₂ (as given by Shelke et al., 2025).", "known_errors": "Our lab check was on faces of metals, clean and with atoms or small molecules. r²SCAN missed 19 measured shifts of the substrate's own top atoms by 0.07 eV on average, or 20% of their mean size (RPBE by 0.06 eV and PBEsol by 0.06 eV), and by 0.1 at most, and had the right sign in 15 of the 15 of 0.2 eV or more. It missed 34 binding energies by 0.20 eV on average, or 0.05% (RPBE by 0.26 eV and PBEsol by 0.27 eV), and by 0.7 at most. In a change of those from one species or surface to another it missed by 0.29 eV, or 23% of the changes' mean size. That met our own marks. It had no case like this one, with such a species on this sort of substrate, so these values' errors may be larger. The scale of Zn and Co is set in a metallic crystal, and carries over to other materials less well. On such scales r²SCAN's binding energies of gases were off from measurements by -0.1 to +0.1 eV for Sn, -1.2 to -0.3 eV for Ti, -1.1 to -0.3 eV for Cr, +0.3 to +0.4 eV for Fe and +0.2 to +0.9 eV for Co (at most 0.3%), and no other element was tested. A distance between such a line and another element's has that error too, and shifts between like compounds should be surer. On the molecules by which we chose the PAW files, r²SCAN's shifts differed on average from those of all-electron PySCF, whose whole core relaxes, by 0.14 eV for Zn (6%; 3 molecules; 0.29 eV in the final-state part alone), 0.05 eV for C (1%; 10 molecules; 0.03 eV in the final-state part alone) and 0.04 eV for Co (5%; 2 molecules; 0.17 eV in the final-state part alone). In tests on Al, Cu or Ru, a line moved by 0.02 eV on average and 0.07 at most with the holes twice as far apart, at the same coverage (6 holes, in PBEsol); by 0.01 eV on average and 0.02 at most with a finer k-mesh (6 holes, in PBEsol); by 0.04 eV on average and 0.14 at most with a cutoff of 600 eV and exact projectors (6 holes, in r²SCAN). At the top of a tall species the holes' distance moved one by 0.11 eV. No thicker slab of a metal was tested. No shift of a surface species from a free molecule was checked against measurements, and such a one also has the error of the face's vacuum level. The lines are for this coverage, and include the field of the species in the other cells. In three PBEsol tests outside metals, a quarter of the coverage moved a line by 0.14 to 0.37 eV, or 14 to 27% of the species' change to the vacuum level. A line also depends on its structure: bonds 0.02 Å shorter moved one molecule's Hf 4f by 0.22 eV.", "substrate": {"about": "Its own lines are of a hole in a supercell of 36 atoms of the bulk crystal, at the slab's calculated lattice. The scales' crystals have lattices of their own, so even a pure metal's line can differ a little from the one that sets its scale.", "binding_energy_eV": {"Co 2p3/2": {"r²SCAN": 778.42, "RPBE": 778.29, "PBEsol": 778.35}}, "clean_face's_work_function_eV": {"r²SCAN": 5.01, "RPBE": 4.78, "PBEsol": 5.1}, "work_function_with_the_species_in_r²SCAN_eV": 4.29}, "lines": [{"line": "Zn 2p3/2", "atom": "Zn1", "which_is": "Zn in C2H5Zn, bonded to C, and to 3 Co of the surface", "atoms_like_it_with_itself": 1, "bond_lengths_ang": {"C": [1.96], "surface Co": [2.49, 2.5, 2.54]}, "height_over_the_clean_face's_outermost_heavy_atom_ang": 2.1, "binding_energy_eV": {"r²SCAN": 1021.19, "RPBE": 1021.13, "PBEsol": 1021.09}, "shifts": [{"from": "free ZnEt2's Zn bonded to 2 C", "eV": {"r²SCAN": -2.22, "RPBE": -2.37, "PBEsol": -2.17}, "initial-state_part_in_r²SCAN_eV": 0.83, "final-state_part_in_r²SCAN_eV": -3.05}], "in_r²SCAN": {"bader_charge_without_and_with_the_hole_e": [0.45, 0.7], "species'_gain_of_bader_electrons_with_the_hole": 0.82, "correction_for_the_hole's_images_already_included_eV": -0.01}}, {"line": "C 1s", "atom": "C2", "which_is": "C in C2H5, bonded to 2 H and C, and to 3 Co of the surface", "atoms_like_it_with_itself": 1, "bond_lengths_ang": {"H": [1.11, 1.12], "C": [1.53], "surface Co": [2.17, 2.17, 2.19]}, "height_over_the_clean_face's_outermost_heavy_atom_ang": 1.7, "binding_energy_eV": {"r²SCAN": 284.04, "RPBE": 284.17, "PBEsol": 284.27}, "shifts": [{"from": "free ZnEt2's C bonded to 2 H, C and Zn", "eV": {"r²SCAN": -0.4, "RPBE": -0.48, "PBEsol": -0.25}, "initial-state_part_in_r²SCAN_eV": 2.58, "final-state_part_in_r²SCAN_eV": -2.98}], "in_r²SCAN": {"bader_charge_without_and_with_the_hole_e": [-0.41, -1.18], "species'_gain_of_bader_electrons_with_the_hole": 0.7, "correction_for_the_hole's_images_already_included_eV": -0.01}}, {"line": "C 1s", "atom": "C3", "which_is": "C in C2H5, bonded to 3 H and C, and to Co of the surface", "atoms_like_it_with_itself": 1, "bond_lengths_ang": {"H": [1.09, 1.09, 1.13], "C": [1.53], "surface Co": [2.36]}, "height_over_the_clean_face's_outermost_heavy_atom_ang": 2.5, "binding_energy_eV": {"r²SCAN": 284.61, "RPBE": 284.63, "PBEsol": 284.6}, "shifts": [{"from": "free ZnEt2's C bonded to 3 H and C", "eV": {"r²SCAN": -0.74, "RPBE": -0.91, "PBEsol": -0.71}, "initial-state_part_in_r²SCAN_eV": 2.03, "final-state_part_in_r²SCAN_eV": -2.77}], "in_r²SCAN": {"bader_charge_without_and_with_the_hole_e": [-0.02, -1.1], "species'_gain_of_bader_electrons_with_the_hole": 0.57, "correction_for_the_hole's_images_already_included_eV": -0.03}}, {"line": "C 1s", "atom": "C4", "which_is": "C in C2H5Zn, bonded to 2 H, C and Zn", "atoms_like_it_with_itself": 1, "bond_lengths_ang": {"H": [1.09, 1.09], "C": [1.53], "Zn": [1.96]}, "height_over_the_clean_face's_outermost_heavy_atom_ang": 4.0, "doubt": "With a hole in every cell the work function is under 2 eV, so the species probably draws too many electrons. In one such test, putting the holes twice as far apart cut those by 30%, and the line by 0.11 eV.", "binding_energy_eV": {"r²SCAN": 283.26, "RPBE": 283.37, "PBEsol": 283.4}, "shifts": [{"from": "free ZnEt2's C bonded to 2 H, C and Zn", "eV": {"r²SCAN": -1.18, "RPBE": -1.28, "PBEsol": -1.11}, "initial-state_part_in_r²SCAN_eV": 0.92, "final-state_part_in_r²SCAN_eV": -2.1}], "in_r²SCAN": {"bader_charge_without_and_with_the_hole_e": [-0.27, -1.1], "species'_gain_of_bader_electrons_with_the_hole": 0.73, "correction_for_the_hole's_images_already_included_eV": -0.22}}, {"line": "C 1s", "atom": "C5", "which_is": "C in C2H5Zn, bonded to 3 H and C", "atoms_like_it_with_itself": 1, "bond_lengths_ang": {"H": [1.09, 1.09, 1.1], "C": [1.53]}, "height_over_the_clean_face's_outermost_heavy_atom_ang": 4.2, "doubt": "With a hole in every cell the work function is under 2 eV, so the species probably draws too many electrons. In one such test, putting the holes twice as far apart cut those by 30%, and the line by 0.11 eV. The hole draws much of an electron from the slab, although it lies over 4 Å above the surface. That state may be weak in a spectrum, whose main line would then lie higher.", "binding_energy_eV": {"r²SCAN": 284.56, "RPBE": 284.58, "PBEsol": 284.48}, "shifts": [{"from": "free ZnEt2's C bonded to 3 H and C", "eV": {"r²SCAN": -0.8, "RPBE": -0.97, "PBEsol": -0.82}, "initial-state_part_in_r²SCAN_eV": 0.84, "final-state_part_in_r²SCAN_eV": -1.64}], "in_r²SCAN": {"bader_charge_without_and_with_the_hole_e": [0.03, -1.08], "species'_gain_of_bader_electrons_with_the_hole": 0.6, "correction_for_the_hole's_images_already_included_eV": -0.21}}, {"line": "Co 2p3/2", "atom": "Co6", "which_is": "surface Co bonded to 9 Co, and to 2 C of the species", "atoms_like_it_with_itself": 1, "bond_lengths_ang": {"Co": "2.48 to 2.51", "species C": [2.17, 2.36]}, "height_over_the_clean_face's_outermost_heavy_atom_ang": 0.2, "doubt": "The atom has a moment, so its measured line is split by the hole's spin, and this is only about the mean of those parts.", "binding_energy_eV": {"r²SCAN": 778.38, "RPBE": 778.18, "PBEsol": 778.23}, "shifts": [{"from": "the substrate's own line", "eV": {"r²SCAN": -0.04, "RPBE": -0.12, "PBEsol": -0.12}, "initial-state_part_in_r²SCAN_eV": -0.14, "final-state_part_in_r²SCAN_eV": 0.1}], "in_r²SCAN": {"bader_charge_without_and_with_the_hole_e": [0.15, 0.03], "moment_without_and_with_the_hole_muB": [1.79, 0.47], "correction_for_the_hole's_images_already_included_eV": 0.0}}, {"line": "Co 2p3/2", "atom": "Co7", "which_is": "surface Co bonded to 9 Co, and to Zn of the species", "atoms_like_it_with_itself": 3, "bond_lengths_ang": {"Co": "2.40 to 2.46", "species Zn": [2.5]}, "height_over_the_clean_face's_outermost_heavy_atom_ang": 0.0, "doubt": "The atom has a moment, so its measured line is split by the hole's spin, and this is only about the mean of those parts.", "binding_energy_eV": {"r²SCAN": 778.38, "RPBE": 778.18, "PBEsol": 778.22}, "shifts": [{"from": "the substrate's own line", "eV": {"r²SCAN": -0.03, "RPBE": -0.11, "PBEsol": -0.13}, "initial-state_part_in_r²SCAN_eV": -0.09, "final-state_part_in_r²SCAN_eV": 0.06}], "in_r²SCAN": {"bader_charge_without_and_with_the_hole_e": [-0.1, -0.18], "moment_without_and_with_the_hole_muB": [1.77, 0.46], "correction_for_the_hole's_images_already_included_eV": 0.0}}, {"line": "Co 2p3/2", "atom": "Co8", "which_is": "surface Co bonded to 9 Co, and to C of the species", "atoms_like_it_with_itself": 2, "bond_lengths_ang": {"Co": "2.42 to 2.50", "species C": [2.17]}, "height_over_the_clean_face's_outermost_heavy_atom_ang": 0.0, "doubt": "The atom has a moment, so its measured line is split by the hole's spin, and this is only about the mean of those parts.", "binding_energy_eV": {"r²SCAN": 778.37, "RPBE": 778.17, "PBEsol": 778.22}, "shifts": [{"from": "the substrate's own line", "eV": {"r²SCAN": -0.05, "RPBE": -0.12, "PBEsol": -0.13}, "initial-state_part_in_r²SCAN_eV": -0.09, "final-state_part_in_r²SCAN_eV": 0.04}], "in_r²SCAN": {"bader_charge_without_and_with_the_hole_e": [0.1, -0.02], "moment_without_and_with_the_hole_muB": [1.8, 0.48], "correction_for_the_hole's_images_already_included_eV": 0.0}}], "agreement_of_the_functionals": {"shifts_whose_sign_they_agree_on": 5, "shifts_whose_sign_they_disagree_on": 0, "other_shifts_within_0.1_eV_of_zero_in_one_or_more": 3, "their_mean_span": "0.16 eV, or 23% of the shifts' mean size"}, "clean_face's_top_atoms'_binding_energies_in_r²SCAN_eV": ["Co bonded to 9 Co, 0.0 Å deep: 778.28", "Co bonded to 12 Co, 1.9 Å deep: 778.47"], "structure": {"about": "In Å, with z along the outward normal. The atoms with lines are numbered, and the rest of the species and the slab's nearest atoms follow.", "cell_ang": [[9.853, 0.0, 0.0], [-4.927, 8.533, 0.0], [0.0, 0.0, 22.0]], "atoms": ["Zn1 0.00 0.00 0.00", "C2 -0.11 -4.29 -0.33", "C3 1.01 -4.94 0.47", "C4 -0.40 0.16 1.91", "C5 -1.60 1.08 2.10", "Co6 1.21 -5.03 -1.88", "Co7 1.21 -0.76 -2.06", "Co8 -1.27 -5.04 -2.01", "H -1.87 1.19 3.15", "H -1.41 2.09 1.71", "H -2.49 0.70 1.58", "H -0.60 -0.84 2.31", "H 0.49 0.55 2.42", "H 1.83 -5.44 -0.14", "H 1.55 -4.21 1.07", "H 0.65 -5.75 1.10", "H -1.09 -4.76 -0.06", "H -0.23 -3.23 -0.02", "Co -0.02 -2.88 -2.00", "Co 1.20 -2.19 -3.98", "Co 2.44 -0.05 -3.99", "Co -0.02 -0.05 -4.00", "Co -0.02 -4.32 -3.95", "Co -1.26 -6.44 -3.98", "Co -2.48 -4.32 -3.99", "Co 2.46 -2.87 -2.08", "Co 3.66 -0.76 -2.07", "Co 2.42 1.36 -2.05", "Co -3.72 -5.03 -2.08", "Co -1.25 -0.76 -2.07", "Co -0.02 1.38 -2.08", "Co 3.68 -5.04 -2.09", "Co 2.46 -7.18 -2.08", "Co -0.03 -7.20 -2.08", "Co 1.20 -6.43 -3.95", "Co 2.41 -4.32 -3.96", "Co -2.51 -2.88 -2.10", "Co -1.25 -2.19 -3.99", "Co -3.72 -6.45 -4.00", "Co 3.67 -2.18 -4.00", "Co 3.67 -6.45 -4.01"]}, "run_times": ["the ground state of a slab in VASP, in PBEsol and then RPBE and then r²SCAN (79 atoms): 6,068 s on 16 vCPUs (AMD EPYC).", "a core hole of a slab in VASP, in PBEsol and then RPBE and then r²SCAN, 8 runs (79 atoms): 5,000 to 7,526 s each on 16 vCPUs (AMD EPYC, Intel Xeon)."]}